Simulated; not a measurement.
{"formula": "LaAuIn", "space_group": "P-62m", "property": "electric field gradients and quadrupole couplings", "method": {"name": "r²SCAN", "program": "dft", "known_error": "These runs use's own PAW data, which differ from the ground state's."}, "notes": ["The gradients are for atoms at rest. Vzz is the tensor's principal value of largest size. A coupling is the size of eQVzz/h, for the isotope's tabulated quadrupole moment Q (Stone, IAEA, INDC(NDS)-0833, 2021). A site's number counts its element's sites in the structure's order.", "Spin–orbit coupling is left out, which can move the gradients at and beside Au and In. In our tests it moved some heavy elements' by next to nothing, and Bi's in Bi₂Se₃ by over half."], "caution": "Some of these results are doubtful; see the notes after them.", "structure": {"cell": {"a": 7.854, "c": 4.287}, "sites": [["La", "3f", 0.4137, 0, 0], ["Au", "1a", 0, 0, 0], ["Au", "2d", "1/3", "2/3", 0.5], ["In", "3g", 0.7542, 0, 0.5]], "relaxed_in": "r²SCAN", "starting_structure": "a measured one from the Crystallography Open Database"}, "values": {"sites": {"La": {"Vzz_1e21_V_per_m2": -2.39, "asymmetry": 0.54, "isotope": "139La", "quadrupole_coupling_size_MHz": 11.9, "highest_NQR_line_MHz": 2.47}, "Au1": {"Vzz_1e21_V_per_m2": -2.79, "asymmetry": 0.0, "Vzz_axis": "along c", "isotope": "197Au", "quadrupole_coupling_size_MHz": 36.9, "highest_NQR_line_MHz": 18.5}, "Au2": {"Vzz_1e21_V_per_m2": 28.9, "asymmetry": 0.0, "Vzz_axis": "along c", "isotope": "197Au", "quadrupole_coupling_size_MHz": 382, "highest_NQR_line_MHz": 191}, "In": {"Vzz_1e21_V_per_m2": 5.72, "asymmetry": 0.03, "isotope": "115In", "quadrupole_coupling_size_MHz": 107, "highest_NQR_line_MHz": 17.8}}}, "ground_state": {"method": "r²SCAN", "program": "dft", "energy_above_hull_meV_per_atom": 0, "magnetic_order": "none"}, "notes_on_the_results": {"notes": ["At Au1, a coarser mesh of k-points changes the gradient by 7%.", "By Löwdin's projections in the DFT code, Au1's d orbitals hold 9.55 electrons, and dxy + dx²−y² − (dxz + dyz)/2 − dz² is +0.02, with z along the axis of Vzz; Au2's d orbitals hold 9.55 electrons, and dxy + dx²−y² − (dxz + dyz)/2 − dz² is +0.01, with z along the axis of Vzz. These counts move charge from anions to cations, so they compare only between sites with like neighbours, and to about 0.03 electron. A positive imbalance makes Vzz more positive, but uneven p orbitals, which aren't counted, often outweigh it.", "The gradient at Au1 and Au2 is less sure than the known error says. Those of linear gold(I) were 11 to 38% too small, and those of square-planar gold(III) up to 1.9 mm/s off, most of all where the measured one is near zero.", "At La and In, a coarser mesh of k-points may change the gradient by up to a quarter, or by 0.04 × 10²¹ V/m² where it is small.", "The remaining notes are on the crystal's structure and ground state.", "Learned potentials relaxed some other structures of this formula and put them higher, and DFT didn't calculate them, so one may still be lower."]}, "run_times": {"this_property": ["r²SCAN single point with electric field gradients (9 atoms, 2,299 k-points): 2.3 min on 4 vCPUs (Intel Xeon).", "r²SCAN single point with electric field gradients on a coarser k-mesh as a check (9 atoms, 960 k-points): 49 s on 4 vCPUs (Intel Xeon).", "r²SCAN single point (9 atoms, 588 k-points): 32 s on 4 vCPUs (AMD EPYC).", "Together these used 14 vCPU-minutes."]}}